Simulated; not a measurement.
{"formula": "Rb2BaNpO5", "space_group": "Immm", "property": "magnetic ground state among collinear orders", "method": {"name": "r²SCAN+U (U = 1 eV on Np)", "program": "dft", "known_error": "Our tests don't give its error for the magnetic order of a compound of Np or Pu, and it can choose the wrong order, or give one to a crystal that really has none."}, "notes": ["The moments are spins alone, and a site's is that within a sphere whose radius is about 0.4 of its atom's shortest bond.", "A label such as O2 counts that element's sites, in the structure's order.", "The values with spin–orbit coupling rest on a further run, with no atom moved and the spins started along c. All the others leave it out. A small change in an actinide's spin doesn't show that the coupling matters little.", "The moments on neptunium are the spins alone, without the orbital moment, which opposes the spin and is usually as large or larger. The real moments on neptunium, and their order, may be quite different, or they may vanish.", "With spin–orbit coupling a gap in r²SCAN+U is usually too narrow, so it needn't be nearer the real one than the gap without."], "caution": "Some of these results are doubtful; see the notes after them.", "values": {"magnetic_order": "antiferromagnetic", "kind_of_order_is_decided_in_this_method": true, "net_moment_μB_per_formula_unit": 0.0, "site_moments_μB": {"Np": [1.03, -1.03], "O2": [0.06, -0.06]}, "with_spin_orbit": {"sizes_of_spin_moments_μB": {"Np": 0.97}}, "without_it_on_the_same_k_points": {"sizes_of_spin_moments_μB": {"Np": 1.03}}, "list_of_orders": [{"order": "the ground state's order (spins opposed in all of the Np–Np pairs at 4.27 Å, all at 6.09 Å and half at 7.66 Å)", "energy_meV_per_magnetic_atom": -6.2}, {"order": "spins opposed in all of the Np–Np pairs at 4.27 Å, none at 6.09 Å and half at 7.66 Å", "energy_meV_per_magnetic_atom": -6.0}, {"order": "spins opposed in none of the Np–Np pairs at 4.27 Å, all at 6.09 Å and half at 7.66 Å", "energy_meV_per_magnetic_atom": -0.3}, {"order": "spins opposed in none of the Np–Np pairs at 4.27 Å, none at 6.09 Å and all at 7.66 Å", "energy_meV_per_magnetic_atom": -0.2}, {"order": "parallel spins", "energy_meV_per_magnetic_atom": 0}]}, "structure": {"cell": {"a": 4.274, "b": 6.085, "c": 13.387}, "sites": [["Rb", "4i", 0, 0, 0.2795], ["Ba", "2b", 0, 0.5, 0.5], ["Np", "2d", 0.5, 0, 0.5], ["O", "2c", 0.5, 0.5, 0], ["O", "8l", 0, 0.2597, 0.1046]], "relaxed_in": "r²SCAN+U (U = 1 eV on Np)", "starting_structure": "a calculated one from the Alexandria database"}, "ground_state": {"method": "r²SCAN+U", "program": "dft", "energy_above_hull_meV_per_atom": 4}, "notes_on_the_results": {"notes": ["By their coarse meshes of k-points, the list's energies can be several meV off.", "Spins are opposed in all of the Np–Np pairs at 4.27 Å and in all at 6.09 Å. The spins form alternating (110) layers, 3.5 Å apart. The pairs that O bridges at over 140° are Np–O–Np at 4.27 Å (180°), all opposed.", "This is the lowest state found from six collinear starts. The list's distances and energies, per Np, are from rougher runs with fewer k-points, on the structure relaxed from parallel spins. With the full k-points, and relaxed only where that promised a gain, this state lies 6.3 meV per Np below parallel spins. Relaxing this order promised next to no gain, so its structure is the one to which the parallel start relaxed. The list leaves out the state without moments, which lies at +897.", "The electrons with a U may settle in several states, and this is the lowest that a search found in this cell."]}}